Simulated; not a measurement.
{"formula": "BaY2CuO5", "space_group": "Pnma", "property": "relaxed structure and ground state", "method": {"name": "LDA", "program": "dft", "in_general": "The crystal is relaxed with density functional theory in a plane-wave PAW code, using LDA, the local density approximation, with spin. DFT starts from a learned potential's guess (PET-MAD or PET-OMat) where that lies near the starting structure, and from the starting structure too where the guess goes far. A few collinear magnetic orders are tried wherever a moment survives, and the relaxation keeps the starting symmetry unless such an order lowers it. All this is at 0 K, for perfectly ordered crystals, without zero-point energy, spin–orbit coupling, a Hubbard U or long-range dispersion forces.", "caveats": ["Its PAW files were made for PBE, and in tests two programs' LDA formation energies typically differed by 0.01 eV per atom, and by 0.02 in oxides."]}, "values": {"volume_Å3_per_atom": 12.97, "density_g_per_cm3": 6.53, "formation_energy_eV_per_atom": -3.052, "band_gap_eV": 0.61, "least_direct_gap_eV": 0.64, "magnetic_order": "antiferromagnetic", "net_spin_moment_μB_per_formula_unit": 0.0, "largest_atomic_spin_moment_μB": 0.51}, "structure": {"cell": {"a": 11.958, "b": 5.564, "c": 7.016}, "sites": [["Ba", "4c", 0.0952, 0.25, 0.0691], ["Y", "4c", 0.2115, 0.25, 0.6152], ["Y", "4c", 0.4252, 0.25, 0.8972], ["Cu", "4c", 0.3399, 0.25, 0.2857], ["O", "4c", 0.3998, 0.25, 0.5799], ["O", "8d", 0.0664, 0.5073, 0.6668], ["O", "8d", 0.2274, 0.0046, 0.3551]], "relaxed_in": "LDA", "starting_structure": "a measured one from the Crystallography Open Database", "before_relaxation": {"space_group": "Pnma", "cell": {"a": 12.179, "b": 5.659, "c": 7.132}, "sites": [["Ba", "4c", 0.0952, 0.25, 0.0698], ["Y", "4c", 0.2118, 0.25, 0.6163], ["Y", "4c", 0.4261, 0.25, 0.8958], ["Cu", "4c", 0.3406, 0.25, 0.2873], ["O", "4c", 0.3996, 0.25, 0.5801], ["O", "8d", 0.0675, 0.5072, 0.6655], ["O", "8d", 0.2276, 0.0044, 0.3562]]}}, "measured": ["Measured at 293 K: a = 12.179 Å, b = 5.659 Å and c = 7.132 Å (Hsu et al., Acta Crystallographica B, 1996; COD 2101545). The relaxed volume is 5.0% smaller. In the measured cell, the relaxed fractional coordinates put every atom within 0.02 Å of its measured place."], "notes_on_the_results": {"notes": ["Relaxed BaY₂CuO₅: space group Pnma, 36 atoms in the primitive cell, 12.97 Å³ per atom, 6.53 g/cm³", "Neighbours: Ba has 11 O at 2.56 to 3.18 Å. Y1 has 7 O at 2.27 to 2.32 Å. Y2 has 7 O (1 at 2.25, 2 at 2.26 and 4 at 2.33 Å) and 1 Cu at 2.91 Å. Cu has 5 O (2 at 1.94, 2 at 1.98 and 1 at 2.18 Å) and 2 Y at 2.77 and 2.91 Å [CuO₅ square pyramid]. O1 has 1 Cu at 2.18 Å, 2 Y at 2.25 and 2.27 Å and 3 Ba (1 at 2.56 and 2 at 2.78 Å). O2 and O3 have 1 Cu at 1.94 to 1.98 Å, 3 Y at 2.26 to 2.33 Å and 2 Ba at 2.90 to 3.18 Å. The shortest Ba–Cu distance is 3.22 Å, Y–Y 3.23 Å, Ba–Y 3.48 Å and Ba–Ba 3.72 Å.", "Formation energy: −3.052 eV per atom, from bcc Ba (space group Im-3m), hcp Y (space group P6_3/mmc), fcc Cu (space group Fm-3m) and O₂ molecules.", "Magnetism: antiferromagnetic, with no net moment. Spins are opposed in half of the Cu–Cu pairs at 4.97 Å and in all at 5.56 Å. The spins form (010) layers 2.8 Å apart, two up and two down. The moments within atomic spheres, whose radii are about 0.4 of each atom's shortest bond and so grow with it, are Cu ±0.51, O2 ±0.09, O3 ±0.09 μB.", "This is the lowest state found from 14 collinear starts. On the structure relaxed from parallel spins, rougher runs with fewer k-points give the states these energies in meV per Cu, by the share of Cu–Cu pairs that are opposed: this order (half at 4.97 Å, all at 5.56 Å, half at 5.61 Å, none at 6.00 Å and none at 7.02 Å), −26; half at 4.97 Å, all at 5.56 Å, half at 5.61 Å, none at 6.00 Å and all at 7.02 Å, −26; none at 4.97 Å, none at 5.56 Å, all at 5.61 Å, all at 6.00 Å and none at 7.02 Å, −23; all at 4.97 Å, none at 5.56 Å, none at 5.61 Å, all at 6.00 Å and none at 7.02 Å, −19.4; parallel, 0. With the full k-points, and relaxed only where that promised a gain, this state lies 26 meV per Cu below parallel spins. Relaxing this order promised next to no gain, so its structure is the one to which the parallel start relaxed. The list leaves out further states, from −17.2 up. In the list, the state at 0 is a metal.", "Band gap (LDA): 0.61 eV, indirect. The least direct gap is 0.64 eV. That is in the zone of the magnetic cell, which is twice as large as the crystal's primitive cell and folds its bands."]}, "run_times": {"this_calculation": ["The learned potential PET-MAD, first guess at the structure, which DFT may not use (36 atoms): 17 s on 4 vCPUs (AMD EPYC).", "LDA single point, 2 runs (36 atoms): 12 s (48 k-points, light settings) and 46 s (24 k-points, spin-polarised) on 4 vCPUs.", "LDA single point, 18 runs (spin-polarised): from 9 s (36 atoms, 48 k-points, light settings) to 58 s (72 atoms, 36 k-points, light settings) on 16 vCPUs, summing to 8.7 min.", "LDA relaxation (36 atoms, 80 k-points, spin-polarised, 6 steps): 28 s on 16 vCPUs (AMD EPYC).", "LDA single point with band energies, 2 runs (72 atoms, 54 k-points, spin-polarised): 1.9 min (bands at 48 k-points) and 3.5 min (bands at 64 k-points) on 16 vCPUs.", "Together these used 4.0 vCPU-hours."]}}